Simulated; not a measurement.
{"formula": "K4PaPu3O12", "space_group": "I4/mmm", "property": "effective masses", "method": {"name": "r²SCAN without spin–orbit coupling or phonons, as the bare bands' conductivity masses, averaged over each edge's carriers at 300 K", "program": "The DFT code and BoltzTraP2 26.3.1"}, "notes": ["A carrier's mass is the harmonic mean over directions.", "The distance to the next band is the least at one k-point, among the states within 0.1 eV of the edge.", "A density-of-states mass is that of one band with both spins which would hold as many carriers.", "The moments are held in their order, which a real crystal may have lost at 300 K. Another order, even of nearly the same energy, can halve or double a heavy mass.", "Values are capped at 50 mₑ. A heavier mass is only rough, and the interpolation's noise can make it far too light.", "The calculated cell is nearly 4 copies of a smaller one. That folds the bands, so the next band can be the same one, brought from another wavevector.", "In reality an actinide's 5f bands are much changed by spin–orbit coupling and by correlation, which are left out, so the figures for any edge that is made of them are only a rough guide.", "The remaining notes are on the crystal's structure and ground state.", "Few compounds of Pa have been made, so a missing competing phase is likelier than usual.", "A partly filled 5f shell has several states in r²SCAN, and a calculation can end in one that is up to 0.1 eV per atom above the lowest, with another gap and another ranking of the magnetic orders. An order of the 5f electrons can distort a crystal far more here than it really does: in our tests it strained a cubic one by 3.5%.", "r²SCAN puts the filled 5f levels of plutonium too high and the empty ones too low, so the real gap may be much wider than r²SCAN's, as it was by 1.5 to 2 eV in our tests of three dioxides.", "The ground state's two gaps alone don't show whether spin–orbit coupling has inverted the bands.", "With spin–orbit coupling a gap in r²SCAN is usually too narrow, unless the bands are inverted, so it needn't be nearer the real one than the gap without.", "r²SCAN can choose the wrong magnetic order, or give one to a crystal that really has none."], "caution": "Some of these results are doubtful; see the notes after them.", "structure": {"cell": {"a": 8.578, "c": 8.596}, "sites": [["K", "8f", 0.25, 0.25, 0.25], ["Pa", "2a", 0, 0, 0], ["Pu", "2b", 0, 0, 0.5], ["Pu", "4c", 0, 0.5, 0], ["O", "4d", 0, 0.5, 0.25], ["O", "4e", 0, 0, 0.2359], ["O", "8i", 0.2612, 0, 0], ["O", "8j", 0.2589, 0.5, 0]], "relaxed_in": "r²SCAN", "starting_structure": "a calculated one from the Alexandria database"}, "values": {"electron_mass_mₑ": 3.1, "electron_masses_by_direction_mₑ": {"in the ab plane": 12, "along c": 1.2}, "electron_density_of_states_mass_mₑ": 3.1, "effective_density_of_conduction_states_at_300_K_per_cm3": 1.4e+20, "distance_to_the_next_conduction_band_of_its_spin_eV": 0.0, "distance_to_the_conduction_bottom_of_the_other_spin_eV": 0.66, "hole_mass_mₑ": 49, "hole_masses_by_direction_mₑ": {"in the ab plane": 39, "along c": "over 50"}, "hole_density_of_states_mass_mₑ": 22, "effective_density_of_valence_states_at_300_K_per_cm3": 2.5e+21, "distance_to_the_next_valence_band_of_its_spin_eV": 0.0, "distance_to_the_valence_top_of_the_other_spin_eV": 0.03}, "ground_state": {"method": "r²SCAN", "program": "dft", "energy_above_hull_meV_per_atom": 40, "magnetic_order": "ferrimagnetic", "kind_of_order_is_decided_in_this_method": false}, "notes_on_the_results": {"notes": ["Spin–orbit coupling, which is left out, takes much of r²SCAN's gap, so the real masses may be far from these, and even several times lighter.", "Holes: 39.3 mₑ in the ab plane and 100 along c, with a harmonic mean of 49.4. Their density-of-states mass, that of one band with both spins which would hold as many carriers as all their valleys do, is 21.7 mₑ. Two bands of one spin meet at the edge, to within 5 meV. The other spin's edge lies about 0.03 eV lower.", "The gap of these bands, 0.57 eV, is well under HSE06's, 2.40, so their edges may be other states than the real ones, or have other shapes.", "The remaining notes are on the crystal's structure and ground state.", "The crystal's relaxation began in space group Im-3m with 20 atoms in the primitive cell, and didn't keep that symmetry.", "The ground state's moments on plutonium are the spins alone, without the orbital moments that spin–orbit coupling brings. The real moments on plutonium, and their order, may be quite different, or they may vanish.", "The magnetic order is undecided, since most of the net moment is that of Pu spins, alone or in chains or layers, on which the other spins' couplings largely cancel, and no order was obtained that differs only in that these alternate."], "on_the_method": {"known_error": "We have no test on magnets or on bands as narrow as its electrons' and holes', whose masses depend strongly on the functional, and whose real carriers often hop as small polarons."}}, "run_times": {"this_property": ["r²SCAN single point with band energies, 6 runs (20 atoms, 5×5×5 k-mesh, spin-polarised): from 57 s (bands at 1 k-point) to 3.2 min (bands at 320 k-points) on 16 vCPUs (Intel Xeon), summing to 9.2 min.", "BoltzTraP2, band interpolation and Boltzmann transport (20 atoms, 10 bands, 413 irreducible k-points): 4 s on 4 vCPUs (AMD EPYC).", "Together these used 2.5 vCPU-hours."]}}